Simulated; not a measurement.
{"material": "amorphous Ge₂₂Sb₁₈Te₄₅Se₁₅", "family": "selector and phase-change alloys", "design": {"base": "Te", "second": "Sb", "second_percent": 18, "third": "Ge", "third_percent": 22, "fourth": "Se", "fourth_percent": 15}, "nominal_atomic_percent": {"Ge": 22.0, "Sb": 18.0, "Se": 15.0, "Te": 45.0}, "method": "One cell of this glass, which learned potentials quenched from the melt and DFT then relaxed. One cell's values scatter about the glass's. The melts were cooled under a load, which was chosen to bring six trial glasses near their measured densities. So fast a quench leaves more disorder than a real glass has, and the composition may really crystallise or unmix. VASP then calculated the cells in r²SCAN+rVV10 at one k-point, without spin. A cell counts as relaxed if no force is over 0.15 eV/Å. A learned potential proposes how the ions follow a strain or a field, and directions in which it slides are pinned. That can leave one cell's modulus a fifth too high. The moduli are Voigt's averages, an upper bound. Neighbours are counted within 0.4 Å of the sum of their covalent radii but not across four-membered rings, and their means are over the atoms. The mean bond length averages each kind of bond's median. The formation energy is from the elements' crystals and molecules, whose runs had their own cutoff and k-meshes, with no correction. The electrons' responses are plain r²SCAN's. The spectrum is of independent electrons on a finer mesh, with the empty bands raised by HSE06's shift. Tauc's line is fitted where α is 100,000 to 400,000 per cm. The index is at 1550 nm, from that spectrum alone. The index leaves out the defects' absorption, below the Tauc gap or under 0.25 eV in r²SCAN. A nearly gapless cell's index can be a fifth from the others'.", "check_against_measurements": {"summary": "Against measurements on chalcogenide films and glasses, this method's mean error, and its root-mean-square error in a change, were: density 3% low and 4% (32 cases, and 1 with no value); Young's modulus 14% low and 20% (32 cases); index 7% high and 11% (18 cases); dielectric constant κ 4% high and 24% (8 cases, and 2 with no value); Tauc gap 22% low and 29% (27 cases). Over amorphous materials of all sorts, they were 1% high and 2% for 50 bond lengths, and 1% high and 13% for 53 coordination numbers. Between like materials the Tauc gap did no better than predicting no change. There were too few cases to judge dielectric constant κ. No formation energy or thermal conductivity was compared.", "properties": {"density": {"bar": "met", "least_change_taken_as_resolved": "10%"}, "Young's modulus": {"bar": "missed, with an error in a change of 20%, against a bar of 13% and 44% for predicting no change", "least_change_taken_as_resolved": "22%"}, "refractive index": {"bar": "missed, with an error in a change of 11%, against a bar of 3.5% and 22% for predicting no change", "least_change_taken_as_resolved": "13%"}, "mean bond length": {"bar": "missed, with an error in a change of 2.7% among films, against a bar of 2% and 22% for predicting no change", "least_change_taken_as_resolved": "4%"}, "mean coordination number": {"bar": "missed, with an error in a change of 13% (15% among films), against a bar of 10% and 69% for predicting no change", "least_change_taken_as_resolved": "17%"}}, "failed": {"Tauc gap, between like materials": "an error in a change of 29%, against a bar of 9% and 24% for predicting no change"}}, "atoms_in_the_cell": {"Ge": 22, "Sb": 18, "Se": 15, "Te": 45}, "density_g_per_cm3": 5.434, "youngs_modulus_gpa": 21.536, "mean_coordination": 2.76, "mean_bond_length_angstrom": 2.726, "formation_energy_ev_per_atom": -0.027, "bulk_modulus_gpa": 16.905, "shear_modulus_gpa": 8.363, "failures": [], "structure_from_the_learned_potential": {"cubic_cell_side_angstrom": 14.733, "positions_angstrom": {"Ge": [[5.563, 5.487, 6.049], [4.494, 2.181, 6.94], [0.236, 5.852, 6.554], [5.088, 10.41, 10.891], [8.264, 9.514, 12.654], [6.534, 9.356, 4.643], [9.262, 6.622, 4.117], [9.68, 8.575, 2.221], [0.67, 11.018, 4.271], [2.144, 3.682, 8.999], [13.013, 7.294, 7.034], [11.807, 12.513, 10.125], [7.094, 13.976, 6.64], [7.099, 12.651, 13.496], [13.074, 2.999, 5.703], [2.983, 8.14, 3.723], [4.376, 0.746, 10.34], [7.611, 1.81, 13.804], [0.222, 11.606, 1.813], [0.461, 11.379, 12.731], [0.419, 5.26, 4.097], [9.356, 3.176, 0.702]], "Sb": [[12.857, 0.911, 12.032], [6.582, 6.239, 1.163], [7.119, 6.866, 10.827], [14.731, 14.217, 5.6], [11.748, 12.396, 14.232], [10.836, 4.683, 5.438], [10.626, 4.251, 11.772], [4.385, 14.66, 14.073], [3.37, 12.201, 2.327], [0.581, 5.947, 0.486], [12.814, 8.683, 14.552], [2.381, 3.228, 12.938], [8.208, 1.796, 4.334], [4.991, 1.916, 2.536], [10.205, 9.793, 6.413], [11.806, 13.065, 3.46], [1.452, 9.528, 8.311], [0.908, 6.687, 11.211]], "Se": [[7.156, 8.61, 2.232], [14.345, 3.823, 7.595], [5.242, 0.383, 5.565], [6.441, 0.067, 12.201], [14.218, 14.179, 3.033], [2.692, 12.127, 4.885], [3.817, 9.404, 1.977], [13.874, 11.774, 6.008], [7.598, 11.399, 11.329], [3.716, 3.89, 5.49], [0.94, 8.666, 4.825], [8.768, 14.049, 4.94], [4.615, 7.849, 5.467], [12.576, 10.971, 2.036], [9.461, 8.047, 11.232]], "Te": [[4.498, 3.576, 10.636], [4.468, 11.839, 13.863], [2.702, 0.418, 1.952], [0.897, 12.294, 10.16], [9.248, 10.579, 0.036], [8.169, 7.758, 6.294], [10.465, 14.235, 1.285], [6.061, 12.546, 3.162], [2.877, 6.235, 13.173], [5.73, 8.493, 9.058], [8.262, 0.2, 8.781], [6.442, 11.513, 7.184], [9.225, 2.807, 6.821], [0.319, 3.541, 11.035], [13.834, 14.357, 9.535], [6.074, 8.14, 13.169], [6.349, 3.174, 8.517], [9.266, 5.889, 0.43], [2.195, 9.354, 11.048], [11.663, 3.042, 14.113], [14.334, 13.726, 14.1], [12.175, 0.65, 6.291], [2.338, 0.32, 12.097], [12.745, 10.243, 12.17], [4.347, 12.19, 8.889], [13.198, 6.097, 2.609], [7.115, 4.957, 3.776], [2.671, 5.703, 2.771], [5.4, 3.162, 14.706], [11.111, 5.925, 8.059], [7.904, 3.57, 11.856], [10.104, 12.921, 8.129], [0.733, 3.065, 0.477], [10.612, 2.613, 3.076], [11.443, 2.358, 9.888], [2.479, 1.097, 8.201], [2.234, 6.684, 7.971], [0.767, 9.179, 0.446], [6.826, 14.657, 1.578], [12.147, 8.467, 4.879], [0.141, 2.688, 3.859], [10.526, 13.986, 12.047], [9.339, 10.826, 3.978], [13.509, 8.92, 8.968], [13.341, 6.328, 13.016]]}}, "structure_relaxed_by_dft": {"cubic_cell_side_angstrom": 14.85, "positions_angstrom": {"Ge": [[5.625, 5.515, 6.036], [4.579, 2.233, 6.998], [0.123, 5.961, 6.571], [5.261, 10.438, 10.993], [8.457, 9.618, 12.827], [6.523, 9.336, 4.53], [9.346, 6.653, 4.034], [9.678, 8.786, 2.229], [0.718, 11.165, 4.297], [2.149, 3.772, 8.938], [13.014, 7.382, 7.128], [11.934, 12.591, 10.247], [7.151, 14.097, 6.684], [7.087, 12.725, 13.697], [13.142, 2.999, 5.854], [2.943, 8.217, 3.739], [4.422, 0.863, 10.36], [7.878, 1.538, 13.802], [0.099, 11.65, 1.804], [0.505, 11.296, 12.816], [0.276, 5.335, 4.099], [9.385, 3.143, 0.824]], "Sb": [[13.053, 1.006, 12.064], [6.779, 6.168, 1.034], [7.468, 6.923, 10.898], [14.848, 14.393, 5.612], [11.929, 12.495, 14.426], [10.904, 4.674, 5.45], [10.688, 4.349, 12.039], [4.42, 14.843, 14.136], [3.346, 12.339, 2.237], [0.532, 5.914, 0.467], [12.792, 8.739, 14.634], [2.553, 3.345, 13.05], [8.265, 1.809, 4.406], [4.908, 2.016, 2.506], [10.165, 9.88, 6.403], [11.85, 13.166, 3.565], [1.361, 9.647, 8.372], [0.919, 6.771, 11.312]], "Se": [[7.157, 8.601, 2.123], [14.398, 3.923, 7.705], [5.388, 0.498, 5.572], [6.473, 14.843, 12.301], [14.195, 14.319, 3.065], [2.707, 12.31, 4.847], [3.756, 9.478, 1.99], [13.977, 11.918, 5.969], [7.697, 11.518, 11.558], [3.717, 3.948, 5.61], [0.929, 8.815, 4.871], [8.859, 14.173, 5.033], [4.646, 7.831, 5.419], [12.615, 11.035, 2.184], [9.74, 8.232, 11.395]], "Te": [[4.538, 3.737, 10.581], [4.362, 11.988, 13.967], [2.696, 0.393, 1.899], [0.913, 12.372, 10.278], [9.36, 10.774, 0.11], [8.183, 7.783, 6.222], [10.536, 14.314, 1.305], [6.031, 12.62, 3.114], [2.878, 6.386, 13.316], [6.022, 8.581, 9.175], [8.177, 0.122, 8.917], [6.388, 11.62, 7.004], [9.327, 2.842, 6.888], [0.475, 3.62, 11.108], [13.978, 14.435, 9.609], [6.328, 8.097, 13.251], [6.476, 3.26, 8.536], [9.515, 5.869, 0.551], [2.346, 9.353, 11.032], [11.715, 2.927, 14.262], [14.697, 13.569, 14.417], [12.292, 0.612, 6.459], [2.386, 0.456, 12.145], [12.804, 10.332, 12.252], [4.526, 12.178, 8.976], [13.194, 6.074, 2.513], [7.182, 4.97, 3.749], [2.585, 5.77, 2.849], [5.612, 3.048, 14.744], [11.066, 6.0, 8.099], [7.996, 3.528, 12.02], [9.979, 12.814, 8.469], [0.734, 3.07, 0.342], [10.727, 2.552, 3.159], [11.686, 2.51, 10.107], [2.543, 1.119, 8.246], [2.176, 6.836, 7.946], [0.62, 9.276, 0.539], [6.763, 14.847, 1.684], [12.198, 8.59, 4.969], [14.839, 2.748, 3.89], [10.771, 14.092, 12.226], [9.262, 10.968, 3.977], [13.571, 8.928, 9.122], [13.425, 6.401, 13.138]]}}, "run_times": ["melt and quench on a learned NEP in LAMMPS, and an anneal on PET-MAD-S 1.6, 6 runs (100 atoms): 1,280 to 2,227 s each on 4 vCPUs (AMD EPYC).", "r²SCAN+rVV10 relaxation in VASP, 6 runs (100 atoms): 557 to 1,733 s each on 16 vCPUs (AMD EPYC, Intel Xeon).", "r²SCAN response to a field in VASP, with no result: 8,924 s on 16 vCPUs (AMD EPYC).", "r²SCAN+rVV10 elastic constants in VASP, 6 runs (100 atoms): 890 to 1,281 s each on 16 vCPUs (AMD EPYC, Intel Xeon).", "HSE06 levels in VASP, 4 runs (100 atoms): 193 to 307 s each on 16 vCPUs (AMD EPYC).", "r²SCAN optical spectrum in VASP, 4 runs (100 atoms): 513 to 798 s each on 16 vCPUs (AMD EPYC, Intel Xeon).", "r²SCAN response to a field in VASP, 3 runs (100 atoms): 2,043 to 5,629 s each on 16 vCPUs (AMD EPYC, Intel Xeon).", "r²SCAN+rVV10 force constants in VASP, 3 runs (100 atoms): 507 to 828 s each on 16 vCPUs (AMD EPYC, Intel Xeon)."]}